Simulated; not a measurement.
{"formula": "KCe2Se3", "space_group": "P6_3/mmc", "property": "band gap", "method": {"name": "HSE06, without phonons or spin–orbit coupling", "program": "dft", "known_error": "In our tests HSE06 left no gap in two magnets that are measured to have one of about 1 eV or more."}, "notes": ["The calculation keeps the crystal's symmetry, so it could miss a gap that needs orbitals or charges to order, or atoms to pair.", "The remaining notes are on the crystal's structure and ground state.", "r²SCAN leaves the 4f electron of trivalent Ce at the Fermi level, which can make an insulator a metal. A partly filled 4f shell has several states in r²SCAN, and a calculation can end in one that is up to 0.1 eV per atom above the lowest.", "r²SCAN+rVV10 can give a metal moments that are too large, or that the real one lacks, and can choose the wrong order."], "caution": "The crystal's structure or ground state is in some doubt; see the notes after the results.", "values": {"band_gap_eV": 0.0}, "structure": {"cell": {"a": 4.292, "c": 22.348}, "sites": [["K", "2b", 0, 0, 0.25], ["Ce", "4f", "1/3", "2/3", 0.0791], ["Se", "2a", 0, 0, 0], ["Se", "4f", "1/3", "2/3", 0.6522]], "relaxed_in": "r²SCAN+rVV10", "starting_structure": "a calculated one from the Alexandria database"}, "ground_state": {"method": "r²SCAN+rVV10", "program": "dft", "energy_above_hull_meV_per_atom": 18, "band_gap_eV": 0.0, "magnetic_order": "antiferromagnetic", "kind_of_order_is_decided_in_this_method": false}, "notes_on_the_results": {"notes": ["The remaining notes are on the crystal's structure and ground state.", "The magnetic order is undecided, since the states that were compared may fill their orbitals differently."]}, "run_times": {"this_property": ["HSE06 single point with band energies, 2 runs (24 atoms, 18 k-points, bands at 9 k-points, spin-polarised): 25 to 35 min each on 32 vCPUs (Intel Xeon).", "PBEsol+U single point, 2 runs (24 atoms, 6 k-points, spin-polarised): 56 s to 11 min each on 4 vCPUs (Intel Xeon).", "PBEsol+U search for the lowest filling of the orbitals (24 atoms, 6 k-points, spin-polarised, light settings): 9.2 min on 4 vCPUs (Intel Xeon).", "Together these used 34 vCPU-hours."]}}